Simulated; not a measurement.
{"formula": "EuPdIn", "space_group": "P-62m", "property": "altermagnetism and spin splitting", "method": {"name": "r²SCAN", "program": "dft", "known_error": "Its classing of a given order agreed with a second analysis for all 137 antiferromagnets in our tests, so it is as sure as the calculated order and structure."}, "notes": ["These values belong to the calculated collinear order, which may well not be the real one, and another order would have others.", "The remaining notes are on the crystal's structure and ground state.", "A real form can lie above another if it is made at high pressure or temperature. DFT can also misrank two forms, as r²SCAN puts rutile above anatase, and hcp Co above bcc.", "r²SCAN puts Eu's filled 4f levels too high, which narrows the gap of a compound of divalent Eu or closes it, and its volume can be 5% too small.", "r²SCAN can choose the wrong magnetic order in a metal."], "caution": "The crystal's structure or ground state is in some doubt; see the notes after the results.", "structure": {"cell": {"a": 7.663, "c": 4.167}, "sites": [["Eu", "3f", 0.4115, 0, 0], ["Pd", "1a", 0, 0, 0], ["Pd", "2d", "1/3", "2/3", 0.5], ["In", "3g", 0.7509, 0, 0.5]], "relaxed_in": "r²SCAN", "starting_structure": "a calculated one from the Materials Project"}, "values": {"is_altermagnet": false, "largest_spin_moment_within_a_sphere_μB": 6.78}, "ground_state": {"method": "r²SCAN", "program": "dft", "energy_above_hull_meV_per_atom": 11, "magnetic_order": "antiferromagnetic", "kind_of_order_is_decided_in_this_method": false}, "notes_on_the_results": {"notes": ["In the calculated order, spins are opposed in 2/3 of the Eu–Eu pairs at 4.01 Å and in all at 4.17 Å. The real crystal's pattern can be another.", "It isn't an altermagnet, since a translation takes one spin's atoms to the other's, which makes the two spins' bands the same at every k-point. None of the orders that were searched is one.", "The remaining notes are on the crystal's structure and ground state.", "The crystal lies 11 meV per atom above another structure of this formula, one from the Materials Project in space group Pnma.", "The magnetic order is undecided, since the lowest states are too close to rank with confidence."]}}